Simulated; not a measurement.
{"formula": "C9H7NO4Zn", "space_group": "C2/c", "property": "point defect", "of": {"defect": "F on O's site", "site": ["O", "8f", 0.0584, 0.097, 0.5719]}, "method": {"name": "HSE06 supercell at one k-point, with the atoms held where r²SCAN+rVV10 left them after a search in PBEsol, and corrected for its size", "program": "VASP 6.6.1, with our DFT code for the band gap and the permittivities, and pydefect 0.10.1 for the correction"}, "notes": ["Charges from +1 to −3 were calculated, in a supercell of 88 atoms whose images lie 8.5 Å apart. There, at one mean-value k-point, away from Γ, VASP relaxed 18 defect structures with PBEsol, and then, with r²SCAN+rVV10, the best at each charge that the defect held. A relaxation stops, often at its first step in the second functional, once it is predicted to gain under 4 meV more in the first or 8 meV in the second, and that gain is counted. One that runs out of steps may have up to 50 meV left. The size correction (after Kumagai and Oba) uses a static permittivity of 4.2 to 5.0 by axis. Of two sites it is on the one that is lowest at a charge of +1, by 0.27 eV in PBEsol. Its other charges were started only there, and on another site its levels may differ.", "Only the nearest neighbours are listed, so longer bonds may be left out.", "The remaining notes are on the crystal's structure and ground state.", "The gap in r²SCAN+rVV10 is typically 20 to 30% too narrow, by our tests."], "caution": "Some of these results are doubtful; see the notes after them.", "values": {"host_band_gap_eV": 4.69, "stable_charges": [1, 0, -1], "transition_levels": [{"charges": "+1/0", "above_valence_band_eV": 3.25, "below_conduction_band_eV": 1.44}, {"charges": "0/-1", "above_valence_band_eV": 4.59, "below_conduction_band_eV": 0.1}]}, "structure": {"cell": {"a": 8.498, "b": 13.953, "c": 7.169, "beta": 112.53}, "sites": [["N", "4e", 0, 0.2316, 0.25], ["H", "4e", 0, 0.5061, 0.25], ["H", "8f", 0.1311, 0.2361, 0.8008], ["H", "8f", 0.1512, 0.3185, 0.6243], ["H", "8f", 0.2265, 0.165, 0.118], ["Zn", "4e", 0, 0.0846, 0.25], ["C", "4e", 0, 0.4284, 0.25], ["C", "8f", 0.1385, 0.2787, 0.2503], ["C", "8f", 0.1448, 0.3789, 0.2606], ["C", "8f", 0.1943, 0.0663, 0.7025], ["C", "8f", 0.2208, 0.2805, 0.7653], ["O", "8f", 0.0584, 0.097, 0.5719], ["O", "8f", 0.2093, 0.01, 0.304]], "relaxed_in": "r²SCAN+rVV10", "starting_structure": "a measured one from the Crystallography Open Database"}, "ground_state": {"method": "r²SCAN+rVV10", "program": "our DFT code", "energy_above_hull_meV_per_atom": 161, "magnetic_order": "none"}, "notes_on_the_results": {"notes": ["VASP then ran HSE06 on three of the defect's structures and on the perfect cell, with the atoms held. Those are the states that were stable in r²SCAN or might become so, and the hybrid hasn't tested any other charge. The valence-band top is the perfect cell's highest level, moved by r²SCAN's step from its k-point to the true top, and the gap of 4.7 eV is HSE06's by our DFT code.", "As the Fermi level rises through the gap, the defect's charge goes from +1 to 0, then −1. (+1/0) lies 3.25 eV above the valence-band top and 1.44 eV below the conduction-band bottom. (0/−1) lies 4.59 eV above the valence-band top and 0.10 eV below the conduction-band bottom.", "Counting from the valence-band top, the study from r²SCAN+rVV10's energies, in the same gap, has (+1/0) at 3.03 eV; (0/−1) at 4.41 eV.", "At a charge of +1, it has 1 C at 1.35 Å, where O had 1 C at 1.25 Å, and lies 0.3 Å off the site. At a charge of 0, with one unpaired electron and 68% of the atoms' spin on three C and one O, it has 1 C at 1.39 Å, where O had 1 C at 1.25 Å, and lies 0.4 Å off the site. At a charge of −1, it has 2 H at 1.71 to 1.94 Å and 1 Zn at 2.00 Å, where O had 1 C at 1.25 Å and 1 Zn at 2.17 Å (of which 1 C is now 2.61 Å away), and lies 1.5 Å off the site, and one Zn atom has moved 0.9 Å towards the defect's site.", "The level (0/−1) lies so near the conduction-band bottom that the charge −1 may not be stable. In the study in r²SCAN, the last electron at a charge of −1 is bound hardly more deeply, if at all, than one that traps itself in the perfect crystal, which gains 0.39 eV with its self-interaction avoided. So it may belong or pass to the host, and that charge may not be stable. HSE06 often makes so wide a gap too narrow, by a few tenths of an eV or, in the widest, by over 2 eV, so levels may lie further from one edge or both than is given, and one just inside the true gap may be missed."], "on_the_method": {"known_error": "Twenty donors' levels were 0.13 eV from measured ones on average, but the eight deeper than 0.1 eV were 0.3 off and the worst 1.2."}}, "run_times": {"this_property": ["Our DFT code, r²SCAN single point (44 atoms, 24 k-points): 13 s on 4 vCPUs (AMD EPYC).", "Our DFT code, r²SCAN single point (44 atoms, 120 k-points): 17 s on 16 vCPUs (AMD EPYC).", "Our DFT code, r²SCAN single point with band energies, 2 runs (44 atoms, 24 k-points): 9 s (bands at 38 k-points) and 17 s (bands at 81 k-points) on 16 vCPUs (AMD EPYC).", "Our DFT code, HSE06 single point with band energies (44 atoms, 20 k-points, bands at 2 k-points): 2.2 min on 16 vCPUs (AMD EPYC).", "Our DFT code, r²SCAN single point with band energies (44 atoms, 60 k-points, bands at 4 k-points): 12 s on 16 vCPUs (AMD EPYC).", "Our DFT code, r²SCAN DFPT Γ-point phonons, permittivity and Born charges with their ground state (44 atoms, 24 k-points, further k-points of its own for the field's response): 76 s on 16 vCPUs (AMD EPYC).", "pydefect, finite-size charge corrections, 20 runs: 2 s each on 4 vCPUs (AMD EPYC), summing to 40 s.", "Its runs, timed or not, include those on the perfect crystal, and the semilocal search for the defect's structures."]}}